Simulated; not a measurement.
{"formula": "Sr5As4", "space_group": "Cmce", "property": "Seebeck coefficient against doping and temperature", "of": {"carriers": "holes"}, "method": {"name": "Boltzmann equation at a constant relaxation time, on HSE06's bands with spin–orbit coupling, as our own script fitted them to its levels and r²SCAN's", "program": "The DFT code and BoltzTraP2 26.3.1", "known_error": "In our tests on 16 doped crystals with gaps under 1 eV in r²SCAN, it missed 66 measured coefficients by 20 μV/K in the median, and nine in ten by under 70. Our checks add no k-points between the lines that a note describes, so a value can occasionally be off by several times what they show, above all where many bands cross near an edge, as in a supercell."}, "notes": ["Each mass is that of one parabolic band with as many holes and the same conductivity or Seebeck coefficient. Those are of the holes alone, and count the undoped crystal's own among them.", "While one sign of carrier conducts, the coefficient depends on how the relaxation time changes with energy, and not on its length. The second set of values has scattering in proportion to the density of states, which in doped crystals missed measurements by more, nearly always falling short, and sometimes had the wrong sign.", "The highest power factor is sought among the dopings of 10¹⁷ to 10²¹ per cm³ that give the coefficient the carriers' own sign, and leave the Fermi level within 0.5 eV of the gap.", "Doping only moves the Fermi level in the static crystal's bands, which is crude at 10²¹ per cm³. Phonon drag and polarons are left out, and whether the crystal can be so doped or so heated isn't calculated."], "caution": "Some of these results are doubtful; see the notes after them.", "structure": {"cell": {"a": 16.074, "b": 8.116, "c": 8.156}, "sites": [["Sr", "4a", 0, 0, 0], ["Sr", "16g", 0.1468, 0.1683, 0.3367], ["As", "8d", 0.1968, 0, 0], ["As", "8f", 0, 0.1105, 0.6103]], "relaxed_in": "r²SCAN+rVV10", "starting_structure": "a calculated one from the Open Quantum Materials Database"}, "values": {"net_doping_per_cm3": [1e+18, 1e+19, 1e+20, 1e+21], "seebeck_coefficient_microvolt_per_K": {"300 K": [536, 338, 142, 14], "600 K": [596, 398, 201, 35], "900 K": [380, 431, 238, 63]}, "seebeck_coefficient_with_scattering_by_density_of_states_microvolt_per_K": {"300 K": [527, 329, 132, -16], "600 K": [580, 382, 183, -12], "900 K": [524, 410, 212, 11]}, "seebeck_coefficient_by_axis_microvolt_per_K": {"a": {"300 K": [null, null, null, null], "600 K": [null, null, null, 252], "900 K": [null, null, null, 258]}, "b": {"300 K": [536, 338, 142, 17], "600 K": [596, 398, 201, 38], "900 K": [337, 430, 238, 64]}, "c": {"300 K": [536, 338, 143, 9], "600 K": [596, 398, 200, 26], "900 K": [410, 428, 234, 51]}}, "conductivity_over_relaxation_time_1e18_per_ohm_m_s": {"300 K": [0.035, 0.35, 3.4, 20], "600 K": [0.032, 0.31, 3.0, 19], "900 K": [0.04, 0.27, 2.6, 16]}, "conductivity_over_relaxation_time_by_axis_1e18_per_ohm_m_s": {"a": {"300 K": [null, null, null, null], "600 K": [null, null, null, 1.3], "900 K": [null, null, null, 1.6]}, "b": {"300 K": [0.038, 0.38, 3.7, 22], "600 K": [0.034, 0.34, 3.3, 21], "900 K": [0.045, 0.29, 2.8, 18]}, "c": {"300 K": [0.067, 0.67, 6.5, 38], "600 K": [0.06, 0.6, 5.8, 34], "900 K": [0.074, 0.51, 4.9, 29]}}, "undoped_seebeck_coefficient_microvolt_per_K": {"600 K": null, "900 K": null}, "undoped_seebeck_coefficient_with_scattering_by_density_of_states_microvolt_per_K": {"600 K": 607, "900 K": 383}, "undoped_seebeck_coefficient_by_axis_microvolt_per_K": {"a": {"600 K": null, "900 K": null}, "b": {"600 K": null, "900 K": null}, "c": {"600 K": null, "900 K": null}}, "undoped_conductivity_over_relaxation_time_1e18_per_ohm_m_s": {"600 K": 0.00067, "900 K": 0.029}, "undoped_conductivity_over_relaxation_time_by_axis_1e18_per_ohm_m_s": {"a": {"600 K": null, "900 K": null}, "b": {"600 K": 0.00078, "900 K": 0.035}, "c": {"600 K": 0.0012, "900 K": 0.051}}, "undoped_carriers_of_each_sign_per_cm3": {"600 K": 1.1e+16, "900 K": 5.7e+17}, "fermi_level_below_the_valence_band_top_eV": {"300 K": [-0.11, -0.05, 0.03, 0.28], "600 K": [-0.26, -0.14, 0.0, 0.26], "900 K": [-0.41, -0.25, -0.06, 0.22]}, "conductivity_mass_in_electron_masses": {"300 K": [0.8, 0.81, 0.83, 1.4], "600 K": [0.89, 0.9, 0.93, 1.5], "900 K": [1.1, 1.1, 1.1, 1.8]}, "seebeck_mass_in_electron_masses": {"300 K": [1.4, 1.4, 1.2, 0.45], "600 K": [1.1, 1.1, 1.0, 0.59], "900 K": [0.99, 0.99, 0.95, 0.71]}, "highest_power_factor_over_relaxation_time_1e10_W_per_m_K2_s": {"300 K": 7.1, "600 K": 12, "900 K": 16}, "doping_at_that_power_factor_per_cm3": {"300 K": 7e+19, "600 K": 1e+20, "900 K": 2e+20}, "seebeck_coefficient_at_that_power_factor_microvolt_per_K": {"300 K": 171, "600 K": 175, "900 K": 183}, "gap_of_these_bands_eV": 1.03}, "ground_state": {"method": "r²SCAN+rVV10", "program": "dft", "energy_above_hull_meV_per_atom": 0, "magnetic_order": "none"}, "notes_on_the_results": {"notes": ["The bands are r²SCAN's, corrected by a fit to HSE06's own levels at 34 k-points. Near the edges the fit misses a point that is left out of it by about 3 meV, on average.", "The bands have a gap of 1.03 eV, against a gap of 0.69 eV in r²SCAN with spin–orbit coupling.", "Within 0.3 eV of their top, the valence bands have maxima at the zone-boundary point k = (1, 0, 0) (one valley). Here k is in the reciprocal axes of the conventional cell. Valleys with a barrier of under 15 meV between them count as one. Where two bands cross, the interpolation can make the crossing look like a valley.", "The sums count the calculated bands' states within 1.2 eV of the band edges, with BoltzTraP2's limit on the Fermi function's argument (fd._FD_XMAX) set to 60. For the second set, our script finds the mean squared velocity at each energy in bins of 0.005 meV, on up to eight randomly shifted k-meshes.", "BoltzTraP2 interpolated the bands from 842 k-points that symmetry leaves distinct, and misses further points near the edges by about 1 meV. The crystal's lattice planes lie up to 8.2 Å apart, so each k-point near a band edge was put on a line of 12 across the zone, at right angles to those planes. As a check, the sums were repeated with lines of half as many, and with a Fourier series that is smoother from one line to the next, each time with other random shifts. That changes the given tables of Seebeck coefficients and conductivities by 5% or less, with a coefficient's size taken as at least 86 μV/K and at most 500. Any that it changes by over 5%, or doesn't give, is null, as is an axis's coefficient wherever its conductivity is. So is any mass or power factor that rests on one, or itself changes by over 10%, or whose best doping isn't settled. The values along an axis are null wherever it conducts under 2% as well as the best, since the fit's errors of a few meV can exceed the bands' own dispersion along it.", "The undoped crystal's own electrons and holes change the coefficient by 10 μV/K or more up to 10¹⁸ per cm³ at 900 K, and the second set's often at heavier doping and lower temperature too. Those values hang on the gap, and on giving electrons and holes the same relaxation time.", "The undoped values hang on the gap, and the coefficient above all on the assumption that electrons and holes have the same relaxation time. At 600 K they hold only for a perfect crystal, since a real one's defects can outnumber so few carriers. At 300 K so few carriers cross the gap that they aren't given.", "The values without an axis are for grains of all orientations side by side. It can conduct under 5% as well along a as it does at best, so the coefficient there is of little use, and a few carriers of the other sign can set it.", "The remaining notes are on the crystal's structure and ground state.", "At its size, the gap in r²SCAN+rVV10 is typically 20 to 40% too narrow, by our tests, and can be under half the real one."]}, "run_times": {"this_property": ["r²SCAN single point, 2 runs (18 atoms): 18 s (3×3×3 k-mesh) and 41 s (90 k-points) on 4 vCPUs (AMD EPYC).", "r²SCAN single point with band energies, 5 runs (18 atoms, 48 k-points): from 9 s (bands at 13 k-points) to 22 s (bands at 63 k-points) on 16 vCPUs (AMD EPYC), summing to 66 s.", "r²SCAN+SOC single point with band energies, 12 runs (18 atoms, 36 k-points): from 25 s (bands at 4 k-points) to 2.2 min (bands at 63 k-points) on 16 vCPUs, summing to 15 min.", "Gaussian-process model of a hybrid's correction to the bands, 3 runs: 2 to 3 s each on 4 vCPUs (AMD EPYC), summing to 8 s.", "HSE06+SOC single point with band energies, 3 runs (18 atoms, 6 k-points, light settings): from 2.5 min (bands at 9 k-points) to 3.2 min (bands at 12 k-points) on 32 vCPUs (Intel Xeon), summing to 8.8 min.", "r²SCAN+SOC single point with band energies, 7 runs (18 atoms, 36 k-points): from 99 s (bands at 66 k-points) to 7.5 min (bands at 65 k-points) on 16 vCPUs (Intel Xeon), summing to 22 min.", "BoltzTraP2, band interpolation and Boltzmann transport, 3 runs (18 atoms, 12 bands): from 21 s to 33 s (both of those: 842 irreducible k-points) on 4 vCPUs (AMD EPYC), summing to 86 s.", "BoltzTraP2, band interpolation and search for valleys (18 atoms, 12 bands, 390 irreducible k-points): 13 s on 4 vCPUs (AMD EPYC).", "Together these used 15 vCPU-hours."]}}